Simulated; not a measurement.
{"formula": "MgMn2Au4Al", "space_group": "P4/mmm", "property": "plasma frequency and Fermi velocity", "method": {"name": "r²SCAN", "program": "The DFT code and BoltzTraP2 26.3.1", "known_error": "In our tests on 28 metals, its plasma frequencies missed the measured ones by 13% in the median and were mostly too high, most of all in the magnets Fe and FeSn, at 1.7 and 2.6 times the measured."}, "notes": ["BoltzTraP2 interpolated the bands from 528 irreducible k-points. The sums over the Fermi surface are at 300 K, without spin–orbit coupling. The plasma frequency is Drude's, unscreened. All electrons are taken to have one mean free path λ, which isn't calculated. Correlations that make electrons heavier are left out.", "These are the figures of the magnetic order that is given, and can change much with that order.", "The remaining notes are on the crystal's structure and ground state.", "A non-collinear magnetic order, of which none was calculated, may be lower.", "r²SCAN can give a metal moments that are too large, or that the real one lacks, and can choose the wrong order."], "caution": "The crystal's structure or ground state is in some doubt; see the notes after the results.", "structure": {"cell": {"a": 4.527, "c": 6.455}, "sites": [["Mg", "1a", 0, 0, 0], ["Mn", "1b", 0, 0, 0.5], ["Mn", "1c", 0.5, 0.5, 0], ["Au", "4i", 0, 0.5, 0.2579], ["Al", "1d", 0.5, 0.5, 0.5]], "relaxed_in": "r²SCAN", "starting_structure": "a calculated one from the Open Quantum Materials Database"}, "values": {"plasma_frequency_eV": 5.63, "rms_fermi_velocity_1e5_m_per_s": 8.13, "resistivity_times_mean_free_path_1e-16_ohm_m2": 13.5, "lowest_plasma_frequency_eV": 3.88, "highest_plasma_frequency_eV": 6.33, "resistivity_times_mean_free_path_along_best_axis_1e-16_ohm_m2": 10.9, "resistivity_times_mean_free_path_along_worst_axis_1e-16_ohm_m2": 25.1}, "ground_state": {"method": "r²SCAN", "program": "dft", "energy_above_hull_meV_per_atom": 23, "magnetic_order": "antiferromagnetic", "kind_of_order_is_decided_in_this_method": false}, "notes_on_the_results": {"notes": ["The plasma frequency is 6.33 eV in the ab plane and 3.88 along c, with a root mean square of 5.63. On their own k-mesh, these sums have 0.30 states per eV and atom at the Fermi level.", "The resistivity times λ is 10.9 × 10⁻¹⁶ Ω m² in the ab plane and 25.1 along c, with a harmonic mean of 13.5.", "The remaining notes are on the crystal's structure and ground state.", "The magnetic order is undecided, since the lowest states are too close to rank with confidence.", "In its magnetic order, a distortion shifts atoms by up to 0.01 Å, which is averaged out in the structure that is given."]}, "run_times": {"this_property": ["r²SCAN single point with band energies, 8 runs (16 atoms, 384 k-points, spin-polarised): from 31 s (bands at 42 k-points) to 2.4 min (bands at 320 k-points) on 16 vCPUs (AMD EPYC), summing to 11 min.", "BoltzTraP2, band interpolation and Boltzmann transport, 4 runs (16 atoms, 20 bands): from 13 s (42 irreducible k-points) to 21 s (528 irreducible k-points) on 4 vCPUs (AMD EPYC), summing to 72 s.", "Together these used 3.0 vCPU-hours."]}}